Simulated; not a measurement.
{"formula": "CaBr2·6H2O", "space_group": "P321", "property": "point defect", "of": {"defect": "interstitial Ca"}, "method": {"name": "r²SCAN+rVV10 supercell at one k-point, searched from several starting structures in PBEsol, corrected for its size, and set against HSE06's band edges", "program": "VASP 6.6.1, with our DFT code for the band edges and the permittivity, and pydefect 0.10.1 for the correction"}, "notes": ["Charges from +2 to 0 were calculated, in a supercell of 126 atoms whose images lie 11.2 Å apart. There, at one mean-value k-point, away from Γ, VASP relaxed six defect structures with PBEsol, and then, with r²SCAN+rVV10, the best at each charge that the defect held. A relaxation stops, often at its first step in the second functional, once it is predicted to gain under 4 meV more in the first or 8 meV in the second, and that gain is counted. One that runs out of steps may have up to 50 meV left. The size correction (after Kumagai and Oba) uses a static permittivity of 5.4 to 9.3 by axis.", "Only its likeliest places were calculated, so a lower one may have been missed. Only the nearest neighbours are listed, so longer bonds may be left out.", "The remaining notes are on the crystal's structure and ground state.", "The gap in r²SCAN+rVV10 is typically 20 to 30% too narrow, by our tests."], "caution": "Some of these results are doubtful; see the notes after them.", "structure": {"cell": {"a": 8.053, "c": 3.903}, "sites": [["Ca", "1a", 0, 0, 0], ["O", "3e", 0.3015, 0, 0], ["O", "3f", 0.7952, 0, 0.5], ["H", "6g", 0.0968, 0.4229, 0.0984], ["H", "6g", 0.1097, 0.7759, 0.5286], ["Br", "2d", "1/3", "2/3", 0.4447]], "relaxed_in": "r²SCAN+rVV10", "starting_structure": "a measured one from the Crystallography Open Database"}, "values": {"stable_charges": null, "transition_levels": null, "formation_energy_with_fermi_level_at_valence_band_top_eV": null, "formation_energy_with_fermi_level_in_mid_gap_eV": null}, "ground_state": {"method": "r²SCAN+rVV10", "program": "our DFT code", "energy_above_hull_meV_per_atom": 0, "magnetic_order": "none"}, "notes_on_the_results": {"notes": ["The band edges are HSE06's, by our DFT code, 5.4 eV apart. Aligned by the mean electrostatic potential, HSE06's valence-band top lies 0.44 eV below r²SCAN+rVV10's, and its conduction-band bottom 0.38 eV above r²SCAN+rVV10's, whose gap is 4.54 eV with the supercell's settings. Unless it is said below, a deep level stays put while those edges move, so its depth changes by that edge's shift.", "The defect's levels aren't settled, since at a charge of +2 and 0 a run didn't finish or didn't settle, and at a charge of +1 the whole cell rearranged.", "The study goes on without counting those runs of the defect, so none of the numbers below is settled. That leaves no calculated state at a charge of +1 and 0, though one there may be stable. It may lie far lower, so any formation energy below may be far too high, and any charge beyond those that were calculated is a guess. As the Fermi level rises through the gap, the defect's charge goes from +2 to +1, then 0. (+2/+1) isn't settled: at a charge of +1, a state that holds its electron may be missing. (+1/0) isn't settled: at a charge of +1, a state that holds its electron may be missing. It isn't known whether the defect can turn negative.", "At a charge of +2, it has 5 O at 2.44 to 2.67 Å, 6 H at 2.57 to 2.94 Å and 4 Br at 2.99 to 3.15 Å, and 3 H atoms have moved 0.9 to 1.0 Å off their sites.", "Formation energy, not settled: 3.02 eV with the Fermi level in mid-gap (−2.35 eV at the valence-band top and 8.00 eV or less at the conduction-band bottom), under the conditions of growth that favour the defect most, with a chemical potential, counted from the element at 0 K, of −5.22 eV for Ca, in equilibrium with H₂ gas at 1000 K and 1 bar, solid Ca(OH)₂ from the Materials Project and solid Ca(OH)Br from OQMD. Under the conditions that favour it least, it costs 0.21 eV more. Where the energy is below zero, the defect would form until it had moved the Fermi level.", "At a charge of +2, +1 and 0 at least one starting structure didn't settle, or rearranged the whole cell, and is left out. Not every starting structure settled in the search for a distortion that traps an electron at a charge of +2, so a lower state at a charge of +1 may have been missed.", "These further numbers aren't settled. At a charge of +1 the search for a trapped electron found one that is bound by 1.56 eV, but without the electron that structure didn't settle. The distortion that traps the electron costs 3.55 eV, so that its light would peak at 0.25 eV. With a calculated band mass of 0.42 free-electron masses, a hydrogen-like model would bind the electron at a charge of +1 by roughly 0.54 eV, though it doesn't hold for so tight an orbit.", "The remaining notes are on the crystal's structure and ground state.", "Its volume ends 5% smaller than in the measured structure from which it began. The calculation leaves out thermal and zero-point expansion."], "on_the_method": {"known_error": "This sort of defect wasn't checked systematically, but donors' levels deeper than 0.1 eV were 0.4 eV from measured ones on average, and anion vacancies' 0.6 eV; formation energies were 0.5 eV off for Schottky and Frenkel pairs, nearly all in halides, and a like calculation of neutral oxygen vacancies was 0.8 eV off."}}, "run_times": {"this_property": ["Our DFT code, r²SCAN single point, 2 runs (21 atoms): 8 s (45 k-points) and 10 s (250 k-points) on 4 vCPUs (AMD EPYC).", "Our DFT code, r²SCAN single point with band energies (21 atoms, 45 k-points, bands at 71 k-points): 7 s on 16 vCPUs (AMD EPYC).", "Our DFT code, r²SCAN single point with band energies (21 atoms, 45 k-points, bands at 4 k-points): 9 s on 4 vCPUs (AMD EPYC).", "Our DFT code, HSE06 single point (21 atoms, 36 k-points): 20 s on 16 vCPUs (Intel Xeon).", "Our DFT code, r²SCAN single point with band energies (21 atoms, 128 k-points, bands at 4 k-points): 12 s on 4 vCPUs (AMD EPYC).", "Our DFT code, r²SCAN DFPT Γ-point phonons, permittivity and Born charges with their ground state (21 atoms, 45 k-points, further k-points of its own for the field's response): 29 s on 16 vCPUs (AMD EPYC).", "pydefect, finite-size charge corrections, 8 runs: 2 to 7 s each on 4 vCPUs, summing to 27 s.", "Its runs, timed or not, include those on the perfect crystal, and any on an element, but not those behind its hull of competing phases."]}}